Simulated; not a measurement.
{"title": "Solution and diffusion of O in amorphous Ru₇₂B₂₈", "host": "amorphous Ru₇₂B₂₈", "guest": "O", "method": "Plane-wave PAW DFT in VASP 6.6.1, as means over periodic cells of 100 to 120 atoms that learned potentials quenched. The learned potential PET-MAD-S 1.6 mapped the guest's sites and hops. r²SCAN chose among them, and relaxed the lowest site and the highest saddle. PBEsol and RPBE are single points on those structures, scaled to their own volumes of the host, and may themselves prefer others. The searches, relaxations and vibrations used 400 eV, the k-point (¼, ¼, ¼), Gaussian smearing of 0.15 eV and, for most elements, cheaper PAW files. The final single points used 500 eV, a shifted 2×2×2 mesh and smearing of 0.1 eV, extrapolated to none, with the files B_GW, O_GW_new, Ru_pv. Atoms were moved without spin. r²SCAN's final run was repeated from starting moments for the glass alone, and for another structure if that or a rough test of its own gained over 0.01 eV. The lower counts, and the other methods have no spin. r²SCAN favours moments, so a few μB in a cell needn't mean that the real glass is magnetic. The potential's own forces on the glass alone were subtracted from it, and we added weak springs against the glass's rearrangements, which it puts too low. Sites and tops were ranked by DFT's single points, less the potential's estimate of their further relaxation, and it also chose the steps of DFT's relaxations. The highest saddle was converged on DFT's forces, has a negative curvature along its mode, and was relaxed to both sides. The energies of the other sites and tops are r²SCAN's single points at structures that the potential relaxed, and so are too high, and can lie over the converged saddle. The chain's neighbours and jumps are all the potential's, and its sample of places is spread evenly over the potential's ranking.", "lab_check": "This sort of case hasn't been checked against measurements. For H in metallic glasses, the same calculation mostly gave barriers that were too high, by 30 to 80%, and too low a D.", "known_errors": "Six cells with H, O or F were repeated in r²SCAN in four ways: on a 3×3×3 mesh, at 600 eV with more exact PAW files, relaxed on the final settings, and in a second program (our DFT code). The activation energy of diffusion moved by at most 0.08 eV or 6%, and the solution energy by at most 0.03 eV or 14% for H, and 0.11 eV or 3% for O and F. The search can err by more. A harder map, from another seed, changed neither energy in three cells with H. In six with O or F it left the solution energy alone, and changed the activation energy by −7 to +3%, or once by −13% through a fall of the glass's own. In three with Cl it moved the solution energy by −0.9 to +0.2 eV (up to 70%), and the activation energy by −8 to +39%. Relaxing four more sites in DFT gave a lower total energy in 2 of 12 cells with O or F, by 8 and 24% of the activation energy, perhaps through falls of the glass's own. No other guest had these tests. They came before a further search, with the guest in each host atom's place, which a cell names if it had it. Between the cells of one glass, the activation energy of diffusion has a standard deviation of about 15%. The solution energy's is 0.06 eV for H in alloys and 0.2 eV in nitrides and carbides (of a typical 0.4 eV), 0.2 to 0.3 eV for N, O and F (about 10%), 0.3 to 0.4 eV for B, C and Cl (35 to 50%), and 0.2, 0.45 and 0.7 eV for He, S and Ar (about 20%). Br's is 0.7 eV, as large as its typical value. A smaller difference between two hosts may be chance.", "the_host": {"cells": "3 periodic cells with no surface, chosen from four or five for a low energy and no strong Bragg peak, though so small a cell can be partly ordered or demixed. Learned potentials quenched them from the melt (NEP89, under 1 GPa, at about 10, 40 and 600 K/ps). The learned PET-MAD-S 1.6 annealed each briefly and kept whichever of 270 or more local disturbances, swaps of unlike atoms among them, lowered it, and r²SCAN relaxed it to about zero stress, in our DFT code, which also gave its density and modulus. Such a glass can still settle further, and a deposited film can be more porous, less pure or crystalline.", "atoms_in_a_cell": {"B": 30, "Ru": 78}, "density_g_cm3": 10.73, "rough_bulk_modulus_GPa": 310.0}, "definitions": "The guest is one added, neutral atom in a cell of fixed size. No atom is taken out, so a slow reaction with the film could end lower. Its solution energy is that of the lowest site found, over the glass and one atom's share of triplet O₂ gas, in the same method. The activation energy of permeation is that of the highest saddle on the lowest chain of hops found that repeats without end, in whichever direction is easiest, from the same zero, and can be negative. That of diffusion is the difference of the two. Both are for a dilute guest that has found the lowest site, with no pores, surfaces or other guests, and none of the three includes vibrations. A chain restores the glass once in each period, so any easier way that leaves it changed, as by trading places with its atoms, is missed. Sites at which the potential shows that the glass has had a fall of its own aren't used. Where DFT still finds that the glass's moves at the site or the saddle lower it without the guest, that energy counts from the lower glass. The guest's own damage can hide such a fall, and none is taken out of the total energies of the chain and the other places. Vibrations are the guest's own, harmonic, with the host held, and at the saddle the two highest count. All three can be real there, since the unstable mode also moves the host. A zero-point term is to be added to its energy. D can be off by several orders of magnitude, and by most when cold. It's the chain's mean squared jump times the quantum harmonic rate from the lowest site over the highest saddle, with no tunnelling, no other sites filled and no other saddles. Its mean over the cells is geometric. A partial volume comes from the rise in pressure and the host's rough bulk modulus, and so does the estimated change at a relaxed volume, which isn't included in any value. Neighbours are at most 15% farther than the nearest atom, or 28% once each distance is divided by the sum of the two covalent radii. atoms_near gives the x, y and z from the guest, in Å, of the atoms within 3.4 Å. Charges are Bader's.", "means_over_the_cells": {"solution_energy_eV": {"r²SCAN": -0.83, "PBEsol": -0.78, "RPBE": -0.36}, "activation_energy_of_permeation_eV": {"PBEsol": 1.02, "RPBE": 1.35}, "activation_energy_of_diffusion_eV": {"r²SCAN": 1.74, "PBEsol": 1.7, "RPBE": 1.59}, "zero-point_terms_eV": {"r²SCAN": {"solution_energy": 0.04, "activation_energy_of_permeation": 0.02, "activation_energy_of_diffusion": -0.01}}, "log10_of_D_in_m²_per_s": {"25 °C": {"r²SCAN": -36.4, "PBEsol": -35.7, "RPBE": -33.8, "spread": 2.6}, "100 °C": {"r²SCAN": -30.5, "PBEsol": -29.9, "RPBE": -28.4, "spread": 2.1}, "400 °C": {"r²SCAN": -20.0, "PBEsol": -19.7, "RPBE": -18.8, "spread": 1.1}}, "log10_of_the_ideal_gas's_pressure_in_bar_that_half_fills_the_lowest_site": {"25 °C": {"r²SCAN": -17.9, "PBEsol": -16.5, "RPBE": -2.1, "spread": 15.8}, "100 °C": {"r²SCAN": -12.4, "PBEsol": -11.3, "RPBE": 0.2, "spread": 12.6}, "400 °C": {"r²SCAN": -2.8, "PBEsol": -2.1, "RPBE": 4.2, "spread": 7.0}}}, "methods_agree_on_the_sign_of": {"solution_energy": true, "activation_energy_of_permeation": true}, "methods'_spread_as_a_%_of_the_activation_energy_of_diffusion": 9, "by_cell": {"cell 1": {"search": "On the potential, 220 starts, 100 shakes of the lower sites and 878 rough paths gave sites at 189 places over 1 Å apart, and 117 saddles. No saddles were found to join 32 of the paths that were refined, which count by their highest points. In its further search for the lowest site, 1038 starts had the guest in a host atom's place, and that atom in a hole beside it.", "solution_energy_eV": {"r²SCAN": -0.97, "PBEsol": -0.87, "RPBE": -0.42}, "activation_energy_of_permeation_eV": {"RPBE": 1.36}, "activation_energy_of_diffusion_eV": {"r²SCAN": 1.97, "PBEsol": 1.87, "RPBE": 1.78}, "r²SCAN": {"lowest_site": {"neighbours_Å": "Ru 2.02, Ru 2.06, Ru 2.08, Ru 2.24", "charge_e": -0.94, "cell's_moment_μB": {"with_the_guest": 0.0, "glass_alone": 0.0}, "wavenumbers_per_cm": "338, 440, 501", "partial_volume_Å³": 7.4, "estimated_change_at_a_relaxed_volume_eV": -0.09, "host's_largest_move_Å": "B 2.78", "without_the_guest": "the glass relaxes to another state, at +0.29 eV on the searches' settings", "atoms_near": "Ru 1.61 1.00 -0.69; Ru 0.48 -0.88 1.80; Ru -1.65 0.81 0.99; Ru 0.17 -0.74 -2.11; B 2.03 1.33 1.38; B 0.85 2.57 0.74; Ru -0.09 -2.77 -0.51; Ru -0.69 2.69 -0.81; Ru -2.66 -0.81 -0.98; B -2.45 1.35 -0.97; B 1.82 -2.28 0.70; Ru -1.68 -2.12 1.39; Ru 2.41 -1.59 -1.21; Ru 0.48 1.68 2.77; Ru 3.06 -0.67 1.20; Ru -1.63 0.92 -2.82; B -1.55 -2.13 -2.12"}, "highest_saddle": {"neighbours_Å": "B 1.41, Ru 2.00, Ru 2.13, Ru 2.33, Ru 2.45", "charge_e": -1.32, "cell's_moment_μB": {"with_the_guest": 0.0, "glass_alone": 0.0}, "wavenumbers_per_cm": "276i, 521, 662", "partial_volume_Å³": 10.0, "estimated_change_at_a_relaxed_volume_eV": -0.14, "host's_largest_move_Å": "Ru 0.65", "without_the_guest": "the glass relaxes back"}, "total_energies_over_the_lowest_site's_on_the_searches'_settings_eV": {"an_even_sample_of_the_places": [["1 B, 3 Ru", 0.69], ["1 B, 4 Ru", 1.21], ["1 B, 3 Ru", 1.26], ["4 Ru", 1.34], ["1 B, 4 Ru", 1.64], ["4 Ru", 1.64], ["1 B, 4 Ru", 1.94], ["5 Ru", 2.63], ["1 B, 3 Ru", 2.21], ["4 Ru", 2.57]], "one_period_of_the_chain": [{"from": "1 B, 3 Ru", "site_eV": 1.58, "jump_Å": 1.2, "through": "1 B, 4 Ru", "converged_saddle_eV": 1.97}, {"from": "1 B, 4 Ru", "site_eV": 1.62, "jump_Å": 0.5, "through": "1 B, 4 Ru", "top_eV": 1.84}, {"from": "4 Ru", "site_eV": 1.77, "jump_Å": 1.0, "through": "4 Ru", "top_eV": 1.79}, {"from": "4 Ru", "site_eV": 0.93, "jump_Å": 1.2, "through": "5 Ru", "top_eV": 1.59}, {"from": "5 Ru", "site_eV": 1.49, "jump_Å": 1.9, "through": "7 Ru", "top_eV": 1.93}, {"from": "4 Ru", "site_eV": 0.85, "jump_Å": 1.1, "through": "5 Ru", "top_eV": 1.68}, {"from": "4 Ru", "site_eV": 1.7, "jump_Å": 1.3, "through": "3 Ru", "converged_saddle_eV": 1.9}, {"from": "3 Ru", "site_eV": 2.09, "jump_Å": 0.5, "through": "1 B, 3 Ru", "top_eV": 2.19}, {"from": "1 B, 3 Ru", "site_eV": 1.71, "jump_Å": 1.5, "through": "1 B, 3 Ru", "rough_path's_top_eV": 1.69}, {"from": "1 B, 3 Ru", "site_eV": 0.98, "jump_Å": 0.0, "saddle": "none on the potential"}, {"from": "1 B, 3 Ru", "site_eV": 1.04, "jump_Å": 0.9, "through": "1 B, 2 Ru", "top_eV": 1.24}, {"from": "1 B, 3 Ru", "site_eV": 0.66, "jump_Å": 1.4, "through": "1 B, 3 Ru", "top_eV": 1.46}, {"from": "1 B, 3 Ru", "site_eV": 0.76, "jump_Å": 1.3, "through": "1 B, 3 Ru", "top_eV": 1.87}, {"from": "1 B, 3 Ru", "site_eV": 0.69, "jump_Å": 0.3, "through": "1 B, 3 Ru", "top_eV": 1.5}, {"from": "3 Ru", "site_eV": 0.98, "jump_Å": 1.0, "through": "3 Ru", "top_eV": 1.14}, {"from": "4 Ru", "site_eV": 1.07, "jump_Å": 0.8, "through": "4 Ru", "top_eV": 1.44}, {"from": "4 Ru", "site_eV": 0.63, "jump_Å": 0.4, "through": "4 Ru", "top_eV": 0.85}, {"from": "4 Ru", "site_eV": 0.88, "jump_Å": 1.3, "through": "6 Ru", "rough_path's_top_eV": 0.97}, {"from": "4 Ru", "site_eV": 0.64, "jump_Å": 0.0, "through": "4 Ru", "top_eV": 0.67}, {"from": "4 Ru", "site_eV": 0.73, "jump_Å": 0.6, "through": "5 Ru", "top_eV": 0.84}, {"from": "5 Ru", "site_eV": 0.71, "jump_Å": 0.1, "through": "5 Ru", "top_eV": 0.7}, {"from": "5 Ru", "site_eV": 0.69, "jump_Å": 1.4, "through": "1 B, 3 Ru", "top_eV": 1.68}, {"from": "1 B, 4 Ru", "site_eV": 1.21, "jump_Å": 0.7, "through": "1 B, 3 Ru", "top_eV": 1.4}, {"from": "1 B, 3 Ru", "site_eV": 1.38, "jump_Å": 1.3, "through": "1 B, 4 Ru", "top_eV": 1.84}, {"from": "1 B, 3 Ru", "site_eV": 1.35, "jump_Å": 0.2, "through": "1 B, 3 Ru", "top_eV": 1.55}, {"from": "1 B, 3 Ru", "site_eV": 1.54, "jump_Å": 0.2, "through": "1 B, 3 Ru", "top_eV": 1.56}, {"from": "1 B, 3 Ru", "site_eV": 1.54, "jump_Å": 1.4, "through": "1 B, 4 Ru", "rough_path's_top_eV": 1.65}, {"from": "1 B, 3 Ru", "site_eV": 1.17, "jump_Å": 0.1, "through": "1 B, 3 Ru", "top_eV": 1.41}, {"from": "1 B, 3 Ru", "site_eV": 1.45, "jump_Å": 0.7, "through": "1 B, 3 Ru", "top_eV": 1.53}, {"from": "1 B, 3 Ru", "site_eV": 1.37, "jump_Å": 0.8, "through": "2 B, 3 Ru", "top_eV": 1.9}, {"from": "1 B, 3 Ru", "site_eV": 1.16, "jump_Å": 0.9, "through": "1 B, 3 Ru", "top_eV": 1.25}, {"from": "1 B, 3 Ru", "site_eV": 1.04, "jump_Å": 2.0, "through": "1 B, 3 Ru", "rough_path's_top_eV": 1.82}, {"from": "4 Ru", "site_eV": 1.14, "jump_Å": 0.1, "through": "4 Ru", "top_eV": 1.42}, {"from": "4 Ru", "site_eV": 1.27, "jump_Å": 1.0, "through": "5 Ru", "top_eV": 1.66}, {"from": "4 Ru", "site_eV": 1.34, "jump_Å": 0.8, "saddle": "none on the potential"}, {"from": "4 Ru", "site_eV": 0.74, "jump_Å": 0.9, "through": "5 Ru", "top_eV": 0.82}, {"from": "4 Ru", "site_eV": 0.35, "jump_Å": 1.7, "through": "4 Ru", "top_eV": 1.42}, {"from": "5 Ru", "site_eV": 1.31, "jump_Å": 1.3, "through": "5 Ru", "top_eV": 1.39}, {"from": "4 Ru", "site_eV": 0.96, "jump_Å": 1.2, "through": "4 Ru", "top_eV": 1.79}, {"from": "5 Ru", "site_eV": 1.17, "jump_Å": 2.3, "through": "3 Ru", "rough_path's_top_eV": 2.1}, {"from": "1 B, 3 Ru", "site_eV": 1.35, "jump_Å": 1.5, "through": "1 B, 4 Ru", "rough_path's_top_eV": 1.98}, {"from": "1 B, 3 Ru", "site_eV": 1.55, "jump_Å": 1.2, "through": "1 B, 2 Ru", "top_eV": 2.06}]}}}, "cell 2": {"search": "On the potential, 220 starts, 100 shakes of the lower sites and 818 rough paths gave sites at 203 places over 1 Å apart, and 69 saddles. No saddles were found to join 20 of the paths that were refined, which count by their highest points. In its further search for the lowest site, 1036 starts had the guest in a host atom's place, and that atom in a hole beside it.", "solution_energy_eV": {"r²SCAN": -0.5, "PBEsol": -0.5, "RPBE": -0.05}, "activation_energy_of_permeation_eV": {"PBEsol": 1.03, "RPBE": 1.34}, "activation_energy_of_diffusion_eV": {"r²SCAN": 1.51, "PBEsol": 1.53, "RPBE": 1.39}, "r²SCAN": {"lowest_site": {"neighbours_Å": "B 1.44, Ru 2.04, Ru 2.10, Ru 2.16, Ru 2.44", "charge_e": -1.3, "cell's_moment_μB": {"with_the_guest": 0.0, "glass_alone": 0.0}, "wavenumbers_per_cm": "352, 469, 641", "partial_volume_Å³": 8.2, "estimated_change_at_a_relaxed_volume_eV": -0.1, "host's_largest_move_Å": "B 0.83", "without_the_guest": "the glass relaxes back", "atoms_near": "B -0.26 1.19 0.77; Ru 1.12 0.29 -1.68; Ru -1.75 -0.16 -1.14; Ru -0.48 -2.02 0.62; Ru 2.16 -0.83 0.78; Ru -2.32 0.75 1.47; B 2.68 1.11 -0.29; Ru -0.10 0.75 2.91; Ru -1.54 2.57 -0.39; Ru 1.46 -2.36 -1.34; Ru 1.34 2.84 -0.65; Ru 2.10 1.81 1.69"}, "highest_saddle": {"neighbours_Å": "Ru 1.94, Ru 1.95, Ru 2.00, Ru 2.46", "charge_e": -0.96, "cell's_moment_μB": {"with_the_guest": 0.0, "glass_alone": 0.0}, "wavenumbers_per_cm": "223i, 562, 608", "partial_volume_Å³": 11.7, "estimated_change_at_a_relaxed_volume_eV": -0.17, "host's_largest_move_Å": "B 1.02", "without_the_guest": "the glass relaxes back", "atoms_near": "Ru -1.64 0.99 -0.32; Ru 0.69 0.95 1.56; Ru 0.27 -1.75 -0.92; Ru -0.99 -1.73 1.44; B 0.38 1.38 -2.12; Ru 1.66 -1.62 1.32; Ru -2.38 -1.47 -0.98; Ru 2.79 -0.59 -0.83; Ru -1.03 -0.06 -2.81; Ru -1.73 0.57 2.49; B 2.89 0.21 1.27"}, "total_energies_over_the_lowest_site's_on_the_searches'_settings_eV": {"an_even_sample_of_the_places": [["2 B, 2 Ru", 0.38], ["1 B, 4 Ru", 1.03], ["1 B, 3 Ru", 1.12], ["4 Ru", 1.56], ["2 B, 3 Ru", 1.61], ["1 B, 5 Ru", 1.61], ["1 B, 3 Ru", 1.87], ["4 Ru", 1.93], ["1 B, 3 Ru", 1.96], ["4 Ru", 2.26]], "one_period_of_the_chain": [{"from": "4 Ru", "site_eV": 0.68, "jump_Å": 1.5, "through": "3 Ru", "converged_saddle_eV": 1.56}, {"from": "1 B, 4 Ru", "site_eV": 0.22, "jump_Å": 0.4, "through": "1 B, 4 Ru", "top_eV": 0.23}, {"from": "1 B, 4 Ru", "site_eV": 0.15, "jump_Å": 1.4, "through": "1 B, 3 Ru", "top_eV": 0.91}, {"from": "1 B, 4 Ru", "site_eV": 0.12, "jump_Å": 1.7, "through": "1 B, 2 Ru", "rough_path's_top_eV": 1.19}, {"from": "1 B, 4 Ru", "site_eV": 0.23, "jump_Å": 0.6, "through": "1 B, 4 Ru", "top_eV": 1.07}, {"from": "3 Ru", "site_eV": 1.08, "jump_Å": 0.9, "through": "3 Ru", "top_eV": 1.14}, {"from": "5 Ru", "site_eV": 0.81, "jump_Å": 0.8, "through": "5 Ru", "top_eV": 0.86}, {"from": "4 Ru", "site_eV": 0.67, "jump_Å": 2.2, "through": "4 Ru", "rough_path's_top_eV": 1.33}, {"from": "4 Ru", "site_eV": 0.59, "jump_Å": 1.4, "through": "4 Ru", "top_eV": 1.06}, {"from": "5 Ru", "site_eV": 0.79, "jump_Å": 0.9, "through": "6 Ru", "top_eV": 0.92}, {"from": "5 Ru", "site_eV": 0.71, "jump_Å": 1.5, "through": "5 Ru", "top_eV": 1.4}, {"from": "5 Ru", "site_eV": 0.99, "jump_Å": 1.3, "through": "4 Ru", "top_eV": 1.31}, {"from": "4 Ru", "site_eV": 1.32, "jump_Å": 0.2, "through": "4 Ru", "top_eV": 1.31}, {"from": "4 Ru", "site_eV": 1.28, "jump_Å": 0.9, "through": "5 Ru", "top_eV": 1.57}, {"from": "5 Ru", "site_eV": 1.36, "jump_Å": 1.3, "through": "6 Ru", "top_eV": 1.46}, {"from": "5 Ru", "site_eV": 0.32, "jump_Å": 1.1, "through": "4 Ru", "top_eV": 0.84}, {"from": "4 Ru", "site_eV": 0.45, "jump_Å": 2.6, "through": "3 Ru", "rough_path's_top_eV": 1.24}, {"from": "4 Ru", "site_eV": 0.94, "jump_Å": 0.9, "through": "5 Ru", "top_eV": 1.02}]}}}, "cell 3": {"search": "On the potential, 220 starts, 100 shakes of the lower sites and 834 rough paths gave sites at 127 places over 1 Å apart, and 67 saddles. No saddles were found to join 43 of the paths that were refined, which count by their highest points. Of its 323 minima, 105 weren't used, as the glass there had made a move that, on the potential, also lowers it without the guest. In its further search for the lowest site, 1040 starts had the guest in a host atom's place, and that atom in a hole beside it.", "solution_energy_eV": {"PBEsol": -0.98, "RPBE": -0.6}, "no_activation_energy": "DFT converged no saddle at the highest top of the lowest chain. r²SCAN's single point at the potential's structure for that top lies 2.65 eV over the lowest site, in total energy on the searches' settings.", "r²SCAN": {"lowest_site": {"neighbours_Å": "B 1.36, Ru 1.99, Ru 2.06", "charge_e": -1.35, "cell's_moment_μB": {"with_the_guest": 0.0, "glass_alone": 0.0}, "wavenumbers_per_cm": "174, 518, 786", "partial_volume_Å³": 7.2, "estimated_change_at_a_relaxed_volume_eV": -0.1, "host's_largest_move_Å": "B 3.16", "without_the_guest": "the glass relaxes to another state, at +0.10 eV on the searches' settings", "atoms_near": "B -0.82 0.36 1.03; Ru -0.29 0.44 -1.92; Ru 1.26 -1.35 0.92; Ru 0.31 0.43 2.83; B 2.77 0.09 -0.82; Ru -0.57 -2.66 -1.09; Ru 1.92 2.02 -0.98; Ru 0.55 2.65 1.19; Ru -2.61 -0.74 1.26; B -1.54 -2.48 0.77; Ru -2.62 1.45 -0.46; Ru -2.55 -0.83 -1.57; Ru 2.65 1.05 1.52"}, "total_energies_over_the_lowest_site's_on_the_searches'_settings_eV": {"an_even_sample_of_the_places": [["4 Ru", 1.02], ["4 Ru", 1.09], ["1 B, 3 Ru", 1.35], ["1 B, 4 Ru", 1.22], ["5 Ru", 1.66], ["2 B, 3 Ru", 1.99], ["1 B, 4 Ru", 1.92], ["2 B, 3 Ru", 2.17], ["1 B, 4 Ru", 2.12], ["1 B, 4 Ru", 2.55]]}}}}, "doubts": ["Some of these results are doubtful; see the notes after them."], "notes_on_the_results": {"doubts": ["In cell 1, at the lowest site one of the host's B atoms has moved 2.8 Å, to another place. The search can miss lower sites of that sort, and the way to this one wasn't calculated.", "In cell 3, at the lowest site one of the host's B atoms has moved 3.2 Å, to another place. The search can miss lower sites of that sort, and the way to this one wasn't calculated.", "The mean activation energies are over only 2 of the 3 cells."]}, "run_times": ["r²SCAN relaxation of the glass alone, in VASP, 3 runs (108 atoms): 470 to 600 s each on 16 vCPUs (AMD EPYC, Intel Xeon).", "a map of the guest's sites and hops on the learned potential PET-MAD-S 1.6, 3 runs (109 atoms): 5,844 to 8,961 s each on 32 vCPUs (AMD EPYC, Intel Xeon).", "r²SCAN single points, relaxations and vibrations at the guest's sites, in VASP, 6 runs (109 atoms): 1,681 to 3,912 s each on 32 vCPUs (AMD EPYC).", "final r²SCAN single point without spin, in VASP, 10 runs (108 to 109 atoms): 1,124 to 1,782 s each on 32 vCPUs (AMD EPYC, Intel Xeon).", "final r²SCAN single point with spin, in VASP, 3 runs (108 atoms): 2,206 to 3,525 s each on 32 vCPUs (AMD EPYC, Intel Xeon).", "r²SCAN single points with and without spin, in VASP, 7 runs (109 atoms): 399 to 883 s each on 16 vCPUs (AMD EPYC, Intel Xeon).", "final PBEsol single point without spin, in VASP, 10 runs (108 to 109 atoms): 377 to 724 s each on 32 vCPUs (AMD EPYC, Intel Xeon).", "final RPBE single point without spin, in VASP, 10 runs (108 to 109 atoms): 323 to 759 s each on 32 vCPUs (AMD EPYC, Intel Xeon).", "r²SCAN relaxation of the glass with its guest taken out, in VASP, 12 runs (108 atoms): 489 to 1,460 s each on 16 vCPUs (AMD EPYC, Intel Xeon).", "r²SCAN single points, saddles and vibrations along the guest's chains of hops, in VASP, 3 runs (109 atoms): 8,843 to 15,607 s each on 32 vCPUs (AMD EPYC).", "the guest in the host's atoms' places, on the learned potential PET-MAD-S 1.6, 3 runs (109 atoms): 1,753 to 2,553 s each on 32 vCPUs (AMD EPYC, Intel Xeon).", "r²SCAN single points of the guest's gas or crystal, in VASP (2 atoms): 526 s on 16 vCPUs (AMD EPYC).", "PBEsol single points of the guest's gas or crystal, in VASP (2 atoms): 488 s on 16 vCPUs (AMD EPYC).", "RPBE single points of the guest's gas or crystal, in VASP (2 atoms): 416 s on 16 vCPUs (AMD EPYC)."]}